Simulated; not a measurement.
{"formula": "CrMnCuAu", "space_group": "I-4m2", "property": "magnetic ground state among collinear orders", "method": {"name": "r²SCAN", "program": "dft", "known_error": "On metals of V to Ni other than oxides and halides in our tests, it told rightly whether a magnet has a net moment or is an antiferromagnet in 82 of 96, made strong magnets' net moments 14% too large on average, and gave moments to 13 of 22 that have no magnetic order. Its competing phases and elements may have used any of our builds. Put on one zero, their energies agreed within 0.13 meV per atom in nine of ten, but about one magnetic run in fifty ended in another state."}, "notes": ["The moments are spins alone, and a site's is that within a sphere whose radius is about 0.4 of its atom's shortest bond.", "The values with spin–orbit coupling rest on a further run, with no atom moved and the spins started along c. All the others leave it out.", "The polarisation is averaged over about 0.1 eV.", "Moments that are too large can reverse the polarisation's sign, as they do in iron.", "r²SCAN puts the magnetic metals Cr, Fe and Co too low in energy beside many of their compounds, so one that has been made can seem unstable, most of all where that element is among its competing phases.", "In our tests r²SCAN made most magnetic metals' net moments too large, a few by over half. A weak moment can be several times too large, and even a large one may not be real."], "caution": "Some of these results are doubtful; see the notes after them.", "structure": {"cell": {"a": 3.873, "c": 7.759}, "sites": [["Cr", "2a", 0, 0, 0], ["Mn", "2c", 0, 0.5, 0.25], ["Cu", "2d", 0, 0.5, 0.75], ["Au", "2b", 0, 0, 0.5]], "relaxed_in": "r²SCAN", "starting_structure": "a calculated one from the Alexandria database"}, "values": {"magnetic_order": "ferrimagnetic", "kind_of_order_is_decided_in_this_method": true, "net_moment_μB_per_formula_unit": 0.16, "magnetisation_T": 0.032, "site_moments_μB": {"Cr": -3.53, "Mn": 3.94}, "spin_polarisation_at_fermi_level_percent": 0, "with_spin_orbit": {"sizes_of_spin_moments_μB": {"Cr": 3.52, "Mn": 3.94}, "net_spin_moment_μB_per_formula_unit": 0.19}, "without_it_on_the_same_k_points": {"sizes_of_spin_moments_μB": {"Cr": 3.53, "Mn": 3.94}, "net_spin_moment_μB_per_formula_unit": 0.17}, "list_of_orders": [{"order": "the ground state's order (spins opposed in all of the Cr–Mn pairs at 2.78 Å, none of the Cr–Cr pairs at 3.93 Å and none of the Mn–Mn pairs at 3.93 Å)", "energy_meV_per_magnetic_atom": -380}, {"order": "spins opposed in 3/4 of the Cr–Mn pairs at 2.78 Å, half of the Cr–Cr pairs at 3.93 Å and half of the Mn–Mn pairs at 3.93 Å", "energy_meV_per_magnetic_atom": -253}, {"order": "spins opposed in half of the Cr–Mn pairs at 2.78 Å, none of the Cr–Cr pairs at 3.93 Å and all of the Mn–Mn pairs at 3.93 Å", "energy_meV_per_magnetic_atom": -166}, {"order": "parallel spins", "energy_meV_per_magnetic_atom": 0}]}, "ground_state": {"method": "r²SCAN", "program": "dft", "energy_above_hull_meV_per_atom": 39}, "notes_on_the_results": {"notes": ["By their coarse meshes of k-points, the list's energies can be several meV off.", "Spins are opposed in all of the Cr–Mn pairs at 2.74 Å and in none of the Cr–Cr pairs at 3.87 Å.", "This is the lowest state found from nine collinear starts. The list's distances and energies, per Cr or Mn atom, are from rougher runs with fewer k-points, on the structure relaxed from parallel spins. With the two compared states relaxed and with the full k-points, this state lies 396 meV per Cr or Mn atom below parallel spins. The list leaves out further states, from −162 up."]}}